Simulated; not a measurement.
{"formula": "Y4GaSe3", "space_group": "Cmmm", "property": "electric field gradients and quadrupole couplings", "method": {"name": "r²SCAN", "program": "dft", "known_error": "In our tests on 74 crystals, 83 quadrupole couplings of various elements lay typically 10% from the measured ones, and within 25% four times in five, though small ones can be far off."}, "notes": ["The gradients are for atoms at rest. Vzz is the tensor's principal value of largest size. A coupling is the size of eQVzz/h, for the isotope's tabulated quadrupole moment Q (Stone, IAEA, INDC(NDS)-0833, 2021). A site's number counts its element's sites in the structure's order."], "caution": "Some of these results are doubtful; see the notes after them.", "values": {"sites": {"Y1": {"Vzz_1e21_V_per_m2": 4.47, "asymmetry": 0.1}, "Y2": {"Vzz_1e21_V_per_m2": -4.22, "asymmetry": 0.12}, "Ga": {"Vzz_1e21_V_per_m2": 3.38, "asymmetry": 0.11, "Vzz_axis": "along c", "isotope": "69Ga", "quadrupole_coupling_size_MHz": 14.0, "highest_NQR_line_MHz": 7.01}, "Se1": {"Vzz_1e21_V_per_m2": -3.48, "asymmetry": 0.81}, "Se2": {"Vzz_1e21_V_per_m2": -2.73, "asymmetry": 0.78}}}, "structure": {"cell": {"a": 8.304, "b": 11.665, "c": 4.065}, "sites": [["Y", "4g", 0.2587, 0, 0], ["Y", "4j", 0, 0.2582, 0.5], ["Ga", "2c", 0.5, 0, 0.5], ["Se", "2d", 0, 0, 0.5], ["Se", "4e", 0.25, 0.25, 0]], "relaxed_in": "r²SCAN", "starting_structure": "a calculated one from the Alexandria database"}, "ground_state": {"method": "r²SCAN", "program": "dft", "energy_above_hull_meV_per_atom": 16, "magnetic_order": "none"}, "notes_on_the_results": {"notes": ["By Löwdin's projections, Ga's p orbital along the axis of Vzz holds 0.86 electrons, and the two across it 0.97 each on average. These counts move charge from anions to cations, so they compare only between sites with like neighbours, and to about 0.03 electron. In our tests an imbalance of under 0.2 electron followed the gradient poorly.", "At Y1, Y2, Se1 and Se2, a coarser mesh of k-points may change the gradient by up to a quarter, or by 0.04 × 10²¹ V/m² where it is small.", "Where the asymmetry is near 1, Vzz's sign and axis say little.", "The remaining notes are on the crystal's structure and ground state.", "Another structure of this formula, one from Alexandria in space group Pm-3m, lies 12 meV per atom below the crystal."]}, "run_times": {"this_property": ["r²SCAN single point with electric field gradients, 2 runs (8 atoms): 13 s (960 k-points) and 18 s (2,000 k-points) on 16 vCPUs (AMD EPYC).", "r²SCAN single point (8 atoms, 432 k-points): 32 s on 4 vCPUs (AMD EPYC).", "Together these used 10 vCPU-minutes."]}}